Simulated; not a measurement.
{"formula": "Ba2InGa3Ge4", "space_group": "P-4m2", "property": "orbital make-up of the electronic states", "method": {"name": "r²SCAN, with Löwdin's projections of the states", "program": "our DFT code", "known_error": "In our tests on 61 crystals, our DFT code and VASP agreed within 0.05 eV on a centre and 1 point on a share nine times in ten, but another choice of orbitals often changes a share by 10 to 60% of itself, and typically moves a centre by 0.1 eV, or by 0.3 for an early metal's d and 0.7 for a metal's p."}, "notes": ["Our DFT code projects the states on free atoms' orbitals, made orthogonal by Löwdin's method, and our own script averages over energy, so counts and shares are approximate.", "A shell's centre is the mean energy of the middle 80% of its filled states, over all its element's atoms, and its marks are the means around their 10% and 90% points. Its count includes its share of the bonds, so a formally empty shell has one too.", "Energies are from the Fermi level, and states are counted down to −17 eV. A shell may have gaps between its marks, so its centre is a mean and needn't be a level. Weight in a distant band can pull a mark far out, and the centre too.", "Densities of states are of both spins, and are converged to about 5%, except beside narrow peaks and in dips. Those at the Fermi level are averaged over about 0.1 eV, so beside a steep edge they take in its tail.", "The rest of the states lies in shells that aren't named, such as most elements' outer s, or in no orbital, as between the atoms. Most metals' empty p shells aren't projected on, so their neighbours' counts and shares take in part of that weight.", "The empty d shell of Ba is projected on for the shares, and not for the counts.", "The d shell of Ba is wide enough to take in part of the neighbours' states, so its weight at the Fermi level can be too high.", "These states are calculated without spin–orbit coupling, which would split Ba 5p and In 5p."], "structure": {"cell": {"a": 4.878, "c": 10.1}, "sites": [["Ba", "2g", 0, 0.5, 0.2603], ["In", "1a", 0, 0, 0], ["Ga", "1b", 0.5, 0.5, 0], ["Ga", "2g", 0, 0.5, 0.6112], ["Ge", "1c", 0.5, 0.5, 0.5], ["Ge", "1d", 0, 0, 0.5], ["Ge", "2g", 0, 0.5, 0.868]], "relaxed_in": "r²SCAN", "starting_structure": "a calculated one from the Alexandria database"}, "values": {"filled_shells": {"Ba 5p": {"electrons_per_atom": 5.9, "centre_eV": -14.24, "lower_mark_eV": -14.4, "upper_mark_eV": -13.3}, "In 5s": {"electrons_per_atom": 1.2, "centre_eV": -5.76, "lower_mark_eV": -10.2, "upper_mark_eV": -1.3}, "In 5p": {"electrons_per_atom": 2.0, "centre_eV": -4.37, "lower_mark_eV": -10.6, "upper_mark_eV": -1.0}, "Ga 4s": {"electrons_per_atom": 1.2, "centre_eV": -6.52, "lower_mark_eV": -10.4, "upper_mark_eV": -2.1}, "Ga 4p": {"electrons_per_atom": 2.1, "centre_eV": -4.13, "lower_mark_eV": -10.3, "upper_mark_eV": -1.1}, "Ge 4s": {"electrons_per_atom": 1.4, "centre_eV": -8.54, "lower_mark_eV": -10.8, "upper_mark_eV": -3.4}, "Ge 4p": {"electrons_per_atom": 3.0, "centre_eV": -3.19, "lower_mark_eV": -7.5, "upper_mark_eV": -0.9}}, "states_at_the_fermi_level_per_eV_per_atom": 0.33, "mean_states_per_eV_per_atom_in_ranges_from_the_fermi_level": {"−1.5 to 0 eV": 0.3, "−0.3 to 0 eV": 0.31, "0 to 0.3 eV": 0.34, "0 to 1.5 eV": 0.46}, "shares_at_the_fermi_level_percent": {"Ge 4p": 32, "Ga 4p": 20, "Ba 5d": 17, "In 5p": 8, "Ga 4s": 8, "Ge 4s": 6, "In 5s": 4, "the rest": 5}, "states_at_the_fermi_level_per_eV_per_atom_of_its_element": {"Ba 5d": 0.28, "In 5s": 0.14, "In 5p": 0.28, "Ga 4s": 0.083, "Ga 4p": 0.21, "Ge 4s": 0.051, "Ge 4p": 0.26}}, "ground_state": {"method": "r²SCAN", "program": "our DFT code", "energy_above_hull_meV_per_atom": 89, "magnetic_order": "none"}, "notes_on_the_results": {"notes": ["Within 1.5 eV of the Fermi level the density of states, per eV and atom and averaged over about 0.1 eV, is highest (0.62) at +0.75 eV. Within 1.5 eV of the Fermi level it is lowest (0.18) at −0.40 eV."]}, "run_times": {"this_property": ["Our DFT code, r²SCAN single point with density of states, 2 runs (10 atoms, 196 k-points, 1,372-point k-mesh for the density of states): 36 to 39 s each on 16 vCPUs (AMD EPYC).", "Of these, the runs added for the analysis of the shells (methods run: r²SCAN) used 10 vCPU-minutes.", "Of these, the runs added for the analysis of the Fermi level (methods run: r²SCAN) used 9.6 vCPU-minutes.", "A calculation may also rest on runs that weren't added for it."]}}